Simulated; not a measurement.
{"formula": "Sc3SnSe2", "space_group": "Immm", "property": "electric field gradients and quadrupole couplings", "method": {"name": "r²SCAN", "program": "dft", "known_error": "In our tests on 74 crystals, 83 quadrupole couplings of various elements lay typically 10% from the measured ones, and within 25% four times in five, though small ones can be far off."}, "notes": ["The gradients are for atoms at rest. Vzz is the tensor's principal value of largest size. A coupling is the size of eQVzz/h, for the isotope's tabulated quadrupole moment Q (Stone, IAEA, INDC(NDS)-0833, 2021). A site's number counts its element's sites in the structure's order.", "Spin–orbit coupling is left out, which can move the gradients at and beside Sn. In our tests it moved some heavy elements' by next to nothing, and Bi's in Bi₂Se₃ by over half."], "caution": "Some of these results are doubtful; see the notes after them.", "values": {"sites": {"Sc1": {"Vzz_1e21_V_per_m2": -3.75, "asymmetry": 0.06, "Vzz_axis": "along b (towards a neighbouring Sn)", "isotope": "45Sc", "quadrupole_coupling_size_MHz": 20.0, "highest_NQR_line_MHz": 4.27}, "Sc2": {"Vzz_1e21_V_per_m2": 2.34, "asymmetry": 0.06, "Vzz_axis": "along b (towards a neighbouring Se)", "isotope": "45Sc", "quadrupole_coupling_size_MHz": 12.5, "highest_NQR_line_MHz": 2.67}, "Sn": {"Vzz_1e21_V_per_m2": 2.56, "asymmetry": 0.7}, "Se": {"Vzz_1e21_V_per_m2": -1.0, "asymmetry": 0.09}}}, "structure": {"cell": {"a": 3.948, "b": 5.632, "c": 11.959}, "sites": [["Sc", "2a", 0, 0, 0], ["Sc", "4i", 0, 0, 0.3279], ["Sn", "2d", 0.5, 0, 0.5], ["Se", "4j", 0.5, 0, 0.1653]], "relaxed_in": "r²SCAN", "starting_structure": "a calculated one from the Alexandria database"}, "ground_state": {"method": "r²SCAN", "program": "dft", "energy_above_hull_meV_per_atom": 51, "magnetic_order": "none"}, "notes_on_the_results": {"notes": ["At Sn and Se, a coarser mesh of k-points may change the gradient by up to a quarter, or by 0.04 × 10²¹ V/m² where it is small."]}, "run_times": {"this_property": ["r²SCAN single point with electric field gradients, 2 runs (6 atoms): 11 s (1,536 k-points) and 15 s (3,000 k-points) on 16 vCPUs (AMD EPYC)."]}}